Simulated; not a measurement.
{"formula": "Ca2LaSbO6", "space_group": "R-3", "property": "Mössbauer parameters", "of": {"nucleus": "121Sb"}, "method": {"name": "r²SCAN", "program": "dft", "known_error": "In our tests its isomer shifts missed 16 measured ones by 0.5 mm/s on average, and its quadrupole couplings missed 83 measured ones of various elements, three of them Sb's, by 10% in the median."}, "notes": ["The parameters are for atoms at rest. Velocities are for the γ ray of 37.13 keV. The coupling is eQVzz, for the ground level's tabulated quadrupole moment Q of −543 mb (Stone, IAEA, INDC(NDS)-0833, 2021).", "The isomer shift is against InSb, from the density at the nucleus by a straight line that is fitted to the measured shifts of 16 sites. In our tests that line put InSb itself at +0.47 mm/s, and not at zero. How well it ranks similar crystals hasn't been tested.", "Spin–orbit coupling is left out, which can move the gradients at and beside Sb. In our tests it moved some heavy elements' by next to nothing, and Bi's in Bi₂Se₃ by over half.", "The remaining notes are on the crystal's structure and ground state.", "The gap in r²SCAN is typically 20 to 30% too narrow, by our tests."], "structure": {"cell": {"a": 5.932, "c": 14.24}, "sites": [["Ca", "6c", 0, 0, 0.2784], ["La", "3a", 0, 0, 0], ["Sb", "3b", 0, 0, 0.5], ["O", "18f", 0.0506, 0.4099, 0.2504]], "relaxed_in": "r²SCAN", "starting_structure": "a guess, made by putting other elements into a structure that a learned potential had relaxed, and scaling its cell"}, "values": {"sites": {"Sb": {"isomer_shift_mm_per_s": 8.12, "quadrupole_coupling_mm_per_s": 1.11, "Vzz_1e21_V_per_m2": -2.52, "asymmetry": 0, "Vzz_axis": "along c"}}}, "ground_state": {"method": "r²SCAN", "program": "dft", "energy_above_hull_meV_per_atom": 83, "magnetic_order": "none"}, "notes_on_the_results": {"notes": ["By Löwdin's projections, Sb's valence shell holds 0.98 s and 1.80 p electrons, of which the p orbital along the axis of Vzz holds 0.61 electrons, and the two across it 0.60 each on average. These counts move charge from anions to cations, so they compare only between sites with like neighbours, and to about 0.03 electron. In our tests an imbalance of under 0.2 electron followed the gradient poorly. In a few test crystals an s electron was worth about −19 mm/s of shift, and a p electron +1.", "The remaining notes are on the crystal's structure and ground state.", "The crystal lies 83 meV per atom above another structure of this formula, one from the Materials Project in space group Pc."]}, "run_times": {"this_property": ["r²SCAN single point with electric field gradients (10 atoms, 7×7×7 k-mesh): 18 s on 4 vCPUs (Intel Xeon).", "r²SCAN single point (10 atoms, 7×7×7 k-mesh): 20 s on 4 vCPUs (Intel Xeon).", "Together these used 2.5 vCPU-minutes."]}}